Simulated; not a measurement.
{"formula": "HfZrNb2", "space_group": "Cmm2", "property": "electric field gradients and quadrupole couplings", "method": {"name": "r²SCAN", "program": "dft", "known_error": "In our tests on 74 crystals, 83 quadrupole couplings of various elements lay typically 10% from the measured ones, and within 25% four times in five, though small ones can be far off."}, "notes": ["The gradients are for atoms at rest. Vzz is the tensor's principal value of largest size. A coupling is the size of eQVzz/h, for the isotope's tabulated quadrupole moment Q (Stone, IAEA, INDC(NDS)-0833, 2021). A site's number counts its element's sites in the structure's order.", "Spin–orbit coupling is left out, which can move the gradients at and beside Hf. In our tests it moved some heavy elements' by next to nothing, and Bi's in Bi₂Se₃ by over half."], "caution": "Some of these results are doubtful; see the notes after them.", "values": {"sites": {"Hf": {"Vzz_1e21_V_per_m2": -5.44, "asymmetry": 0.92, "isotope": "177Hf", "quadrupole_coupling_size_MHz": 443, "highest_NQR_line_MHz": 86.3}, "Zr": {"Vzz_1e21_V_per_m2": -5.38, "asymmetry": 0.06, "isotope": "91Zr", "quadrupole_coupling_size_MHz": 22.9, "highest_NQR_line_MHz": 6.86}, "Nb1": {"Vzz_1e21_V_per_m2": 6.81, "asymmetry": 0.8, "Vzz_axis": "along c", "isotope": "93Nb", "quadrupole_coupling_size_MHz": 52.7, "highest_NQR_line_MHz": 8.32}, "Nb2": {"Vzz_1e21_V_per_m2": 6.53, "asymmetry": 0.92, "Vzz_axis": "along c", "isotope": "93Nb", "quadrupole_coupling_size_MHz": 50.5, "highest_NQR_line_MHz": 7.82}}}, "structure": {"cell": {"a": 3.35, "b": 5.048, "c": 9.606}, "sites": [["Hf", "2a", 0, 0, 0], ["Zr", "2b", 0, 0.5, 0.2862], ["Nb", "2a", 0, 0, 0.5356], ["Nb", "2b", 0, 0.5, 0.7533]], "relaxed_in": "r²SCAN", "starting_structure": "a calculated one from the Materials Project"}, "ground_state": {"method": "r²SCAN", "program": "dft", "energy_above_hull_meV_per_atom": 115, "magnetic_order": "none"}, "notes_on_the_results": {"notes": ["By Löwdin's projections, Nb1's d orbitals hold 4.38 electrons, and dxy + dx²−y² − (dxz + dyz)/2 − dz² is −0.14, with z along the axis of Vzz; Nb2's d orbitals hold 4.38 electrons, and dxy + dx²−y² − (dxz + dyz)/2 − dz² is −0.17, with z along the axis of Vzz. These counts move charge from anions to cations, so they compare only between sites with like neighbours, and to about 0.03 electron. A positive imbalance makes Vzz more positive, but uneven p orbitals, which aren't counted, often outweigh it.", "At Hf and Zr, a coarser mesh of k-points may change the gradient by up to a quarter, or by 0.04 × 10²¹ V/m² where it is small.", "Where the asymmetry is near 1, Vzz's sign and axis say little."]}, "run_times": {"this_property": ["r²SCAN single point with electric field gradients, 2 runs (4 atoms): 10 s (4,608 k-points) and 58 s (12,288 k-points) on 16 vCPUs.", "r²SCAN single point (4 atoms, 2,904 k-points): 99 s on 4 vCPUs (Intel Xeon).", "Together these used 25 vCPU-minutes."]}}